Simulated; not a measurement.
{"film": "amorphous In–Sn oxide (In:Sn = 1:1)", "defect": "an oxygen vacancy", "series": "Oxygen vacancies in amorphous In–Sn oxide (In:Sn = 1:1), from site to site", "method": "Plane-wave PAW DFT in our DFT code, at the one k-point (¼, ¼, ¼) and at the film's own fixed lattice. r²SCAN found the structures, with the middle of a smooth cutoff at 330 eV in the searches and then at 540 eV. HSE06, DD-PBE0 and HISS are single points at those structures, at 510 eV. DD-PBE0 has 1/ε∞ = 0.252 of exact exchange, by the film's calculated ε∞, and HISS is a double range-separated hybrid. An even number of electrons was relaxed without spin, and then tested for a lower magnetic state in r²SCAN, but in the hybrids only at saddles with a narrow gap. \"HSE06, relaxed\" is no single point, but has each structure converged again in HSE06. At each charge DFT relaxed starting structures about the site, and for a full shell that stayed there a learned potential proposed more. The lowest form at the site was taken, which needn't be the lowest in the cell. Where hops were searched, it then settled, step by step, into any lower minimum that it reaches with its electrons kept, either over less than 0.2 eV or, if that minimum is no hop away, by a way no higher than its lowest hop. Values are for the settled form unless they say otherwise. A vacancy lies at that O site of the perfect film which is left over when all O are matched to those by the least movement, so it can move while trapped electrons stay on some of the same metals. An ionised one often settles at another site, and its main level then includes that move. Annealing, which wasn't done, would let an ionised one find lower sites and the glass close up further about it, and so raise its levels. Where no other start held two electrons, some moved metals or an O by 1 to 3 Å to make room for them, and how fast such a form arises is unknown. A formation energy has the Fermi level at the conduction edge, counts O from ½O₂ and H from ½H₂ at rest, and has Kumagai and Oba's correction for a charge's images. A level (q/q′) is the Fermi level at which those charges tie. Levels are counted from the same method's conduction edge in the perfect cell, with its atoms at rest, so a negative one is in the gap and a positive one in the band. That edge is at Γ, from a 2×2×2 mesh. Electrons that spread over more than a quarter of the atoms are the band's, and give no value. Atoms' shares and charges, lengths and harmonic wavenumbers are r²SCAN's. A free energy adds the ideal gas and three modes for each atom that comes or goes, and no other change in the film's vibrations or edges. To see whether the glass itself had relaxed, each full shell's form was undone, with any missing O put back in the best of up to 25 holes. A form one hop away wasn't, and may include such a gain. It's the end of one of the lowest few hops, and others may end lower. A metal counts as bonded to O and to H within 2.65 and 2.45 Å for In and 2.6 and 2.35 Å for Sn. A bond to O is broken or made if it passes that by 0.15 Å on both sides. Coordinates are in Å from the O, the vacant site, the H or the middle of two H.", "film's_making": "The film is modelled by 6 cubic and periodic cells of 154 atoms, with no surface and no hydrogen of their own. They're fully oxidised (In at +3, Sn at +4), so no cation dopes them, and they have no carriers. A learned potential cooled each from a melt, at 30 K/ps from 1,900 to 700 K, at no pressure. Its cations began mixed at random, and cells so small can't show whether they would separate. 1 more of this film's cells was dropped for beginning to crystallise. r²SCAN relaxed the cells to zero pressure, though a cube keeps a shear stress, mostly of 1 to 2 GPa, and aged them: it put a vacancy (neutral, and +2) or a proton at each O, or a hydride beside each metal atom, relaxed, undid that and relaxed again, and kept forms that were over 0.04 eV lower with no O–O or metal–metal bond. A wider search can still find lower ones. A sputtered or ALD film isn't made so, and its structure may differ.", "known_errors": "A random sample of defects was repeated, across some tens of amorphous oxides of In or Sn with various other cations. At the same structures, 34 r²SCAN levels differed in VASP by 0.03 eV, and 70 formation energies by 0.05 (root mean squares; 2 and 4% of the gap). From each method's conduction edge, 136 levels lay on average 0.53 eV higher in r²SCAN than in the RPA with G₀W₀'s edge, and 0.38 higher in HSE06 (20 and 14% of G₀W₀'s gap). DD-PBE0's and HISS's differed from the RPA's by 2 and 4% of it (root mean squares), though their gaps are 19 and 23% wider. None of those was a one-electron level, or that of a hydroxyl's own search. The following tests are of the same methods in amorphous In–Ga–Zn oxides, and not in this film. At 34 sites r²SCAN's search was repeated with twice the effort and another seed. Of their 60 forms, 49 kept their energy within 0.05 eV. Seven came out lower, by up to 0.4 eV (about 30% of r²SCAN's gap), and four higher, by up to 0.75. Forms in five compositions were relaxed again in cells eight times as large, in r²SCAN at the lower cutoff and with no new search. Some bare vacancies then gave their electrons to the band, and fell by 0.4 to 1.5 eV (30% of r²SCAN's gap or more), so the small cell can hold forms that a film wouldn't. They were all three neutral ones whose filled level lay within 0.3 eV of the conduction edge, three of 13 from there to 0.7, and seven of nine at +1 within 0.6, but none of 13 deeper forms. With electrons kept at the defect, 39 levels moved by 0.05 eV (root mean square; 4% of that gap), and 81 formation energies by 0.06, but 20 others, in which more than five atoms move over 0.5 Å, by 0.18 (15%). Where the ionised vacancy barely stays at its site, how far it settles depends on the search. ", "lab_check": "Nothing that this method gives for defects in this film has been checked against measurements. Against six measured amorphous oxides with Sn or Mg, HSE06's gaps were on average 31% too narrow, and HISS's and DD-PBE0's 12 and 15% off (root mean squares). What follows is of the same method in oxides of In, Ga and Zn alone. We found no measured thermodynamic level or formation energy of this defect in an amorphous film, so those and their trends with composition are unchecked. In crystalline ZnO, each method makes the vacancy deep, with no stable +1 charge, as is observed. Its filled level's depth there was 32% (1.0 eV) less than its absorption peak's energy in HSE06, which misses our bar of 0.8 eV, and 9 to 11% less in DD-PBE0 and HISS. With no bar set, 53 neutral vacancies' filled levels in amorphous InGaZnO₄ were compared with the mean optical depths of states in two sorts of transistor, which were put down to vacancies only by comparison with DFT. On average HSE06's were 17 and 31% too shallow, DD-PBE0's 36 and 13% too deep, and HISS's within 15%. HSE06's gap of amorphous InGaZnO₄ is 21% under measured ones, and DD-PBE0's and HISS's are 8 to 9% over.", "cell": {"atoms": "In28 Sn28 O98", "side_Å": 12.59, "film's_density_g/cm³": 6.7}, "site": "cell 5, site 134 (InSn3), an O that was chosen at random, apart from its cell's others", "that_O_in_the_perfect_film": {"its_metals_(and_how_many_O_each_has)": "Sn at 1.99 Å (6 O), Sn at 2.08 Å (6 O), In at 2.20 Å (6 O), Sn at 2.58 Å (7 O)", "Bader_charge_e": -1.31, "electron's_potential_energy_over_the_mean_at_O_eV": -0.22, "atoms_within_3.5_Å_xyz": "O 0.00 0.00 0.00; Sn 1.09 -1.40 -0.90; Sn -1.95 0.64 -0.34; In -0.31 -0.80 2.03; Sn 0.92 2.23 0.90; O -1.98 0.51 1.69; O 1.21 0.73 2.25; O -0.95 2.47 -0.21; O -0.58 -2.59 -0.89; O 1.06 -2.46 1.12; O -1.52 0.94 -2.31; O 1.14 -0.49 -2.72; O 2.84 -0.95 0.19; O 2.44 1.82 -0.45; O -3.09 -1.00 -0.85; O -1.71 -2.39 1.78"}, "cell's_gap_eV": {"r²SCAN": 0.96, "HSE06": 1.95, "DD-PBE0": 2.66, "HISS": 2.93, "HSE06, relaxed": 2.06}, "calculated_static_permittivity_in_the_correction": 15.3, "charges": [{"charge": "+2", "starting_structures": "28, of which 4 went to another place or bonding", "film's_change": {"furthest_move": "O by 1.72 Å", "move_over_0.5_Å": "16 O, 3 Sn and 2 In", "bonds_broken": "6 In–O and 4 Sn–O", "bonds_made": "4 In–O and 6 Sn–O"}, "atoms_within_3.5_Å_xyz": "Sn 1.38 -1.33 -0.98; Sn -2.05 0.78 -0.40; In -0.11 -0.78 2.10; O -1.61 0.56 1.51; O -0.41 -2.23 -0.57; O 1.64 -1.42 0.98; O 1.97 1.33 -0.25; O -0.84 2.45 -0.25; Sn 0.82 2.46 1.07; O -1.37 0.96 -2.28; O 1.05 -0.36 -2.67; O 0.86 1.04 2.56; O -3.05 -0.94 -0.88; O -1.45 -2.33 1.87", "formation_energy_eV": {"r²SCAN": 2.68, "HSE06": 2.59, "DD-PBE0": 3.24, "HISS": 3.55, "HSE06, relaxed": 2.63}, "of_which_the_images'_correction_in_r²SCAN_eV": 0.42, "a_lower_form_one_hop_away": {"hop": "the vacancy moves", "barrier_in_r²SCAN_eV": 0.75, "formation_energy_eV": {"r²SCAN": 1.4, "HSE06": 1.34, "DD-PBE0": 1.98, "HISS": 2.34, "HSE06, relaxed": 1.42}}}, {"charge": "+1", "starting_structures": "2, of which 1 gave electrons to the conduction band", "trapped_electrons": {"of_the_highest_filled_level": "Sn with 5 O has 25% (and gains 0.48 e)"}, "film's_change": {"furthest_move": "In by 0.40 Å", "bonds_broken": "1 In–O"}, "trapped_electrons'_Kohn–Sham_level_eV": {"r²SCAN": -0.15, "HSE06": -0.51, "DD-PBE0": -1.16, "HISS": -1.01, "HSE06, relaxed": -0.61}, "formation_energy_eV": {"r²SCAN": 3.21, "HSE06": 3.11, "DD-PBE0": 3.45, "HISS": 3.9, "HSE06, relaxed": 3.16}, "of_which_the_images'_correction_in_r²SCAN_eV": 0.1}, {"charge": "0", "starting_structures": "37, of which 9 gave electrons to the conduction band", "trapped_electrons": {"of_the_highest_filled_level": "Sn with 5 O has 25% (and gains 0.88 e), Sn with 5 O has 5% (and gains 0.20 e)", "closest_of_those_metals": "Sn–Sn at 3.46 Å, against 3.70 in the perfect film"}, "film's_change": {"furthest_move": "O by 0.29 Å"}, "atoms_within_3.5_Å_xyz": "Sn 0.93 -1.21 -0.90; Sn -1.98 0.59 -0.39; In -0.28 -0.91 2.02; O -0.74 2.28 -0.23; O -1.84 0.47 1.60; O 1.18 0.66 2.09; Sn 1.03 2.33 0.95; O -0.64 -2.64 -0.87; O -1.46 0.89 -2.32; O 1.03 -2.49 1.21; O 2.88 -0.98 0.17; O 1.13 -0.43 -2.82; O 2.45 1.85 -0.47; O -3.12 -1.04 -0.87; O -1.75 -2.42 1.78", "trapped_electrons'_Kohn–Sham_level_eV": {"r²SCAN": -0.19, "HSE06": -0.62, "DD-PBE0": -1.26, "HISS": -1.08, "HSE06, relaxed": -0.71}, "formation_energy_eV": {"r²SCAN": 3.38, "HSE06": 3.16, "DD-PBE0": 3.19, "HISS": 3.66, "HSE06, relaxed": 3.17}}], "level_(+2/0)_from_the_conduction_edge_eV": {"r²SCAN": 0.35, "HSE06": 0.28, "DD-PBE0": -0.02, "HISS": 0.05, "HSE06, relaxed": 0.27}, "that_level_with_the_lower_forms_one_hop_away_eV": {"r²SCAN": 0.99, "HSE06": 0.91, "DD-PBE0": 0.61, "HISS": 0.66, "HSE06, relaxed": 0.87}, "stable_charge_at_the_conduction_edge,_before_any_hop": {"r²SCAN": "+2", "HSE06": "+2", "DD-PBE0": "0", "HISS": "+2", "HSE06, relaxed": "+2"}, "those_methods_agree_on_it": false, "levels_with_every_charge_at_the_chosen_site_eV": {"(+2/+1)": {"r²SCAN": 0.53, "HSE06": 0.52, "DD-PBE0": 0.21, "HISS": 0.35, "HSE06, relaxed": 0.53}, "(+1/0)": {"r²SCAN": 0.17, "HSE06": 0.05, "DD-PBE0": -0.26, "HISS": -0.24, "HSE06, relaxed": 0.0}}, "correlation_energy_U_there,_the_second_electron's_level_less_the_first's_eV": {"r²SCAN": -0.35, "HSE06": -0.47, "DD-PBE0": -0.47, "HISS": -0.59, "HSE06, relaxed": -0.53}, "notes": ["At charge +2, the film doesn't go back once the defect is undone, but in r²SCAN stays 0.18 eV over where it began.", "At charge +1, in r²SCAN and HSE06, the highest filled level lies over the conduction edge or within 0.6 eV of it, so in a larger cell the band may take its electrons.", "At charge 0, in r²SCAN, the highest filled level lies over the conduction edge or within 0.3 eV of it, so in a larger cell the band may take its electrons.", "In DD-PBE0, the other charge is the stable one after that hop."], "note_on_the_runs": "A run of rough relaxations has up to four, with the time of all and the steps of the longest.", "run_times": ["rough r²SCAN relaxations of a search, in our DFT code, 36 runs (153 to 154 atoms): 67 to 1,460 s each on 4 vCPUs (AMD EPYC, Intel Xeon).", "relaxations with a learned potential, and not DFT, 2 runs (153 atoms): 7 to 8 s each on one shared H100.", "r²SCAN relaxation and single point, in our DFT code, 5 runs (153 to 154 atoms): 175 to 856 s each on 8 vCPUs (AMD EPYC, Intel Xeon).", "single points in HSE06, DD-PBE0, HISS, with the search for lower states, in our DFT code, 4 runs (153 to 154 atoms): 603 to 4,473 s each on 16 vCPUs (AMD EPYC, Intel Xeon).", "HSE06 relaxation and single point, in our DFT code, 4 runs (153 to 154 atoms): 348 to 1,536 s each on 16 vCPUs (AMD EPYC).", "the molecule O₂ in each method, in our DFT code (2 atoms): 72 s on one H200.", "r²SCAN force constants by finite differences, in our DFT code (154 atoms): 263 s on 8 vCPUs (Intel Xeon).", "single points in r²SCAN, HSE06, DD-PBE0, HISS, with the search for lower states, in our DFT code (154 atoms): 2,150 s on 32 vCPUs (AMD EPYC).", "single points in HSE06, with the search for lower states, in our DFT code (154 atoms): 33 s on one H100."]}